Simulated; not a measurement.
{"material": "amorphous SiO₂/largely crystalline HfO₂ with an oxide layer of 75% Na and 25% Ta", "family": "dipole layers between amorphous silica and largely crystalline hafnia", "design": {"dopant": "Na", "codopant": "Ta", "share": 25}, "added_cations_1e14_per_cm2": {"Na": 5.44, "Ta": 1.81}, "method": "Learned potentials made this structure. NEP89 quenched the two films, and PET-MAD relaxed them, and then, with every mass set to 25 u, melted the middle of the stack at 5000 K, held it at 3200 K for 4.5 ps, cooled it to 1400 K in 9 ps and then to 100 K, and relaxed it. r²SCAN at 500 eV (PAW, Γ point, dipole correction) then relaxed it for up to 12 steps, towards 0.12 eV/Å. Atoms tagged 0 stayed where the potentials put them, and those tagged 2 moved as one body. The undoped stacks' and crystalline oxides' values were calculated beforehand in the DFT code, with the same PAW files. A threshold shift is the vacuum step of a blank, which is the same stack with a layer of HfO₂, less this stack's.", "check_against_measurements": "This method missed its check: for six elements, differences between mean shifts were 0.32 V off, where 0.25 was allowed and predicting no change gives 0.44. That supports a large change's direction, and not its size. The other quantities are unchecked. No measured shift was compared for Na.", "limits": "There is no silicon channel, gate metal or fixed charge, and the layer was put at the interface by hand. The potentials have no explicit long-range electrostatics. PET-MAD's energies favour large dipoles more than r²SCAN's do, so it probably exaggerates differences between layers. The slab's free faces can set its gap. The melt's height is fixed by an assumed volume for each oxide, which the added thickness mostly repeats.", "note": "This is one small glass. Its step scatters from glass to glass by 0.6 to 1.2 V, depending on the layer, so only the mean of many is a prediction. A state's shares are as the DFT code divides it among the atoms, and another division would give other shares.", "zero_of_the_shifts": "The blank only adds HfO₂ to HfO₂, which should shift nothing, yet its vacuum step lies 0.26 ± 0.05 V from that of the stack with no layer, for an unknown cause. So the zero of these shifts is unsure by about that much, and those from the blank were mostly more negative than the measured ones.", "threshold_shift_of_all_cells_V": {"mean": -1.334, "standard_error": 0.088, "cells": 127, "mean_from_the_stack_with_no_layer": -1.066}, "r2SCAN": {"vacuum_step_hafnia_less_silica_eV": 1.03, "slab_gap_eV": 3.154, "highest_filled_state_shares": {"O": 0.95, "Si": 0.0, "Hf": 0.05, "Na": 0.0, "Ta": 0.0}, "lowest_empty_state_shares": {"O": 0.68, "Si": 0.25, "Hf": 0.01, "Na": 0.06, "Ta": 0.0}, "threshold_shift_V": -2.175, "largest_force_left_eV_per_angstrom": 0.112, "dopants": {"Na": {"effective_coordination_number": 4.94, "oxygen_bond_angstrom": 2.527, "share_of_its_oxygens_on_Si": 0.43, "share_of_its_oxygens_on_Hf": 0.67}, "Ta": {"effective_coordination_number": 4.62, "oxygen_bond_angstrom": 1.921, "share_of_its_oxygens_on_Si": 0.1, "share_of_its_oxygens_on_Hf": 0.9}}, "Si_O_Si_bridges": 44, "oxygens_on_one_Si": 9, "O_O_bonds": 0}, "structure_from_the_learned_potentials": {"cell_angstrom": [10.5, 10.5, 28.0], "elements": "O O O O O O O O O Si O O Si Si O Si Si Si O O O O O O O Si O O O O O Si O O O O O O O O O O Si Si Si O Si O O O Si O O O Si Si O O Si Si Si O Si O Si Si O O Si O Si Si O Hf O O Hf Hf Hf O O Hf Hf O O O O Hf O O O O Hf Hf Hf Hf Hf O O O O Hf Hf O O O Hf O Hf O O O Hf Hf O O Hf O O Hf O Hf O O O Hf Hf O O O O O O Hf O O O O O O O O O O O O O Na Ta Ta Na Na O Na O O Na Na O O", "tags": "0110111011010100010100100010011100100001110011011111110100010000010011112111221212211112112211111122211222221222112122222212122111112212221211111111111111111111", "positions_angstrom": [[2.528, 2.356, 7.577], [4.169, 1.424, 9.922], [10.373, 0.136, 10.311], [9.384, 2.866, 5.304], [1.029, 1.486, 12.338], [9.647, 4.47, 12.414], [3.393, 0.048, 11.874], [5.701, 1.542, 7.963], [1.561, 4.854, 14.986], [1.899, 8.18, 9.658], [9.777, 0.232, 5.574], [2.531, 7.476, 10.998], [1.121, 2.605, 8.351], [8.417, 4.19, 13.451], [4.651, 5.591, 5.035], [5.046, 5.304, 8.189], [5.757, 1.38, 6.35], [9.711, 9.369, 9.601], [10.267, 6.33, 7.39], [8.811, 6.761, 11.533], [6.161, 8.542, 7.692], [0.676, 4.146, 8.195], [2.493, 9.706, 9.566], [8.3, 8.687, 6.023], [2.06, 7.514, 8.175], [2.782, 2.344, 5.959], [2.797, 1.238, 14.224], [6.246, 7.569, 5.249], [6.214, 5.723, 7.157], [8.227, 9.148, 10.111], [0.272, 8.189, 9.857], [9.752, 5.511, 11.161], [2.756, 3.814, 5.271], [6.211, 10.37, 5.875], [6.716, 2.13, 10.279], [10.495, 1.789, 7.51], [9.468, 9.701, 8.029], [2.093, 6.323, 5.866], [4.251, 1.66, 5.737], [4.974, 9.298, 9.922], [1.055, 2.314, 9.918], [6.728, 7.311, 10.2], [6.706, 8.83, 6.195], [8.045, 3.649, 5.891], [3.797, 10.366, 10.315], [1.445, 9.66, 13.345], [3.29, 5.213, 5.853], [6.542, 8.392, 12.398], [9.117, 2.148, 11.168], [4.706, 6.692, 8.976], [2.237, 0.49, 12.937], [5.284, 3.948, 9.109], [7.184, 0.958, 12.648], [0.876, 5.594, 11.016], [1.117, 7.121, 6.904], [7.538, 2.177, 11.715], [1.428, 1.684, 5.31], [7.371, 4.934, 5.063], [9.78, 4.975, 8.156], [0.118, 1.554, 11.008], [6.162, 5.963, 5.552], [6.855, 2.518, 5.914], [9.676, 9.382, 6.458], [8.59, 4.231, 7.331], [10.389, 1.69, 5.878], [5.694, 8.006, 9.183], [3.717, 4.89, 7.384], [0.492, 8.458, 6.213], [7.782, 8.066, 11.334], [9.237, 5.057, 9.671], [5.393, 2.329, 9.352], [1.859, 6.368, 12.074], [3.572, 9.182, 22.965], [4.557, 1.436, 15.288], [8.254, 5.517, 14.374], [5.74, 6.893, 17.343], [1.823, 2.781, 22.535], [1.823, 8.03, 22.533], [10.345, 8.631, 13.588], [7.074, 6.741, 22.902], [5.045, 3.156, 18.581], [3.572, 5.366, 21.434], [5.323, 8.029, 22.534], [0.178, 0.392, 19.318], [9.19, 10.134, 14.67], [7.051, 5.389, 19.294], [8.994, 9.306, 17.984], [0.076, 0.116, 21.434], [1.175, 6.316, 17.258], [5.388, 10.336, 14.538], [0.07, 3.931, 22.958], [5.321, 9.496, 21.145], [1.967, 4.792, 18.305], [5.247, 1.301, 18.563], [5.292, 5.108, 18.233], [6.979, 6.448, 15.824], [7.965, 2.785, 16.335], [6.292, 1.635, 16.563], [0.074, 6.742, 22.901], [3.574, 1.491, 22.907], [1.823, 4.245, 21.143], [7.184, 9.721, 13.772], [1.95, 0.962, 18.417], [8.825, 9.5, 21.141], [1.825, 1.519, 20.953], [8.826, 6.771, 20.947], [8.823, 2.779, 22.528], [0.074, 9.183, 22.959], [8.797, 0.924, 18.84], [7.07, 3.93, 22.954], [5.319, 1.517, 20.947], [7.074, 1.49, 22.898], [8.804, 4.86, 18.434], [10.472, 5.872, 15.82], [5.323, 6.768, 20.95], [7.187, 8.303, 15.221], [5.321, 2.78, 22.528], [8.822, 4.248, 21.14], [8.828, 1.52, 20.945], [0.072, 5.365, 21.433], [1.825, 6.767, 20.95], [7.073, 0.114, 21.432], [1.128, 10.258, 16.914], [3.573, 3.932, 22.961], [8.812, 9.005, 12.446], [7.072, 5.365, 21.433], [3.573, 0.114, 21.439], [0.096, 5.166, 19.286], [8.298, 2.848, 18.444], [9.717, 4.155, 16.655], [0.806, 6.944, 13.17], [1.722, 2.845, 18.062], [1.826, 9.494, 21.141], [8.824, 8.032, 22.53], [6.952, 0.256, 19.23], [3.572, 6.74, 22.905], [0.073, 1.49, 22.905], [5.32, 4.246, 21.139], [3.608, 0.292, 19.333], [7.073, 9.181, 22.958], [6.828, 4.447, 16.719], [3.575, 4.941, 16.777], [9.208, 1.121, 16.819], [3.556, 5.406, 19.3], [10.313, 8.002, 15.536], [3.075, 5.655, 12.868], [5.012, 6.212, 14.763], [4.751, 8.476, 15.821], [3.55, 4.992, 14.837], [9.889, 9.764, 16.446], [5.029, 6.738, 12.228], [7.186, 7.925, 18.958], [8.69, 6.428, 17.1], [0.456, 7.738, 19.133], [3.752, 1.0, 17.029], [7.245, 3.633, 12.423], [0.687, 2.668, 14.614], [8.298, 1.329, 8.735], [8.706, 2.936, 14.444], [4.386, 3.377, 14.593]]}, "structure_after_r2SCAN": {"cell_angstrom": [10.5, 10.5, 28.0], "elements": "O O O O O O O O O Si O O Si Si O Si Si Si O O O O O O O Si O O O O O Si O O O O O O O O O O Si Si Si O Si O O O Si O O O Si Si O O Si Si Si O Si O Si Si O O Si O Si Si O Hf O O Hf Hf Hf O O Hf Hf O O O O Hf O O O O Hf Hf Hf Hf Hf O O O O Hf Hf O O O Hf O Hf O O O Hf Hf O O Hf O O Hf O Hf O O O Hf Hf O O O O O O Hf O O O O O O O O O O O O O Na Ta Ta Na Na O Na O O Na Na O O", "tags": "0110111011010100010100100010011100100001110011011111110100010000010011112111221212211112112211111122211222221222112122222212122111112212221211111111111111111111", "positions_angstrom": [[2.528, 2.356, 7.577], [4.156, 1.453, 9.892], [10.34, 0.179, 10.292], [9.384, 2.866, 5.304], [1.012, 1.505, 12.33], [9.672, 4.536, 12.372], [3.377, 0.097, 11.833], [5.701, 1.542, 7.963], [1.65, 4.96, 14.934], [1.894, 8.225, 9.636], [9.777, 0.232, 5.574], [2.537, 7.552, 10.97], [1.121, 2.605, 8.351], [8.409, 4.286, 13.37], [4.651, 5.591, 5.035], [5.046, 5.304, 8.189], [5.757, 1.38, 6.35], [9.699, 9.393, 9.605], [10.267, 6.33, 7.39], [8.818, 6.808, 11.462], [6.161, 8.542, 7.692], [0.676, 4.146, 8.195], [2.478, 9.753, 9.508], [8.3, 8.687, 6.023], [2.06, 7.514, 8.175], [2.782, 2.344, 5.959], [2.852, 1.365, 14.163], [6.246, 7.569, 5.249], [6.214, 5.723, 7.157], [8.198, 9.182, 10.068], [0.271, 8.226, 9.842], [9.776, 5.568, 11.126], [2.756, 3.814, 5.271], [6.211, 10.37, 5.875], [6.722, 2.142, 10.249], [10.495, 1.789, 7.51], [9.468, 9.701, 8.029], [2.093, 6.323, 5.866], [4.251, 1.66, 5.737], [4.949, 9.324, 9.888], [1.087, 2.311, 9.912], [6.711, 7.338, 10.202], [6.706, 8.83, 6.195], [8.045, 3.649, 5.891], [3.778, 10.397, 10.284], [1.529, 9.71, 13.365], [3.29, 5.213, 5.853], [6.562, 8.456, 12.376], [9.13, 2.22, 11.1], [4.702, 6.698, 8.959], [2.26, 0.566, 12.929], [5.287, 3.953, 9.096], [7.228, 1.042, 12.613], [0.898, 5.658, 10.961], [1.117, 7.121, 6.904], [7.562, 2.252, 11.67], [1.428, 1.684, 5.31], [7.371, 4.934, 5.063], [9.78, 4.975, 8.156], [0.119, 1.589, 11.0], [6.162, 5.963, 5.552], [6.855, 2.518, 5.914], [9.676, 9.382, 6.458], [8.59, 4.231, 7.331], [10.389, 1.69, 5.878], [5.677, 8.018, 9.185], [3.717, 4.89, 7.384], [0.492, 8.458, 6.213], [7.787, 8.112, 11.314], [9.235, 5.076, 9.656], [5.393, 2.34, 9.345], [1.884, 6.424, 12.033], [3.665, 9.361, 22.85], [4.636, 1.541, 15.21], [8.159, 5.634, 14.212], [5.8, 7.021, 17.259], [1.916, 2.96, 22.42], [1.917, 8.209, 22.418], [10.39, 8.731, 13.533], [7.168, 6.92, 22.786], [5.103, 3.299, 18.462], [3.665, 5.545, 21.319], [5.416, 8.208, 22.418], [0.276, 0.557, 19.203], [9.25, 10.242, 14.555], [7.158, 5.548, 19.189], [9.099, 9.451, 17.901], [0.17, 0.295, 21.319], [1.298, 6.471, 17.17], [5.434, 10.415, 14.478], [0.164, 4.11, 22.843], [5.415, 9.675, 21.03], [2.052, 4.926, 18.234], [5.327, 1.446, 18.473], [5.381, 5.258, 18.195], [7.045, 6.558, 15.758], [8.01, 2.927, 16.262], [6.354, 1.772, 16.462], [0.167, 6.921, 22.786], [3.668, 1.67, 22.792], [1.917, 4.424, 21.028], [7.227, 9.798, 13.73], [2.044, 1.112, 18.304], [8.919, 9.679, 21.026], [1.918, 1.698, 20.838], [8.92, 6.95, 20.832], [8.916, 2.958, 22.413], [0.167, 9.362, 22.844], [8.891, 1.071, 18.749], [7.164, 4.109, 22.839], [5.413, 1.696, 20.832], [7.168, 1.669, 22.783], [8.899, 4.996, 18.339], [10.597, 6.025, 15.754], [5.416, 6.947, 20.834], [7.272, 8.424, 15.179], [5.415, 2.959, 22.413], [8.916, 4.427, 21.025], [8.922, 1.699, 20.83], [0.166, 5.544, 21.318], [1.919, 6.946, 20.835], [7.167, 0.293, 21.317], [1.2, 10.432, 16.782], [3.666, 4.112, 22.846], [8.848, 9.045, 12.376], [7.165, 5.544, 21.318], [3.666, 0.294, 21.324], [0.191, 5.321, 19.17], [8.408, 2.994, 18.343], [9.803, 4.3, 16.532], [0.816, 7.013, 13.114], [1.803, 2.989, 17.922], [1.919, 9.673, 21.026], [8.918, 8.211, 22.414], [7.04, 0.421, 19.109], [3.666, 6.919, 22.79], [0.167, 1.67, 22.79], [5.414, 4.426, 21.024], [3.692, 0.448, 19.227], [7.167, 9.36, 22.843], [6.905, 4.586, 16.656], [3.666, 5.053, 16.7], [9.26, 1.257, 16.702], [3.631, 5.571, 19.199], [10.384, 8.133, 15.469], [3.11, 5.713, 12.789], [5.059, 6.331, 14.676], [4.789, 8.57, 15.792], [3.636, 5.077, 14.784], [9.959, 9.921, 16.353], [5.144, 6.714, 12.284], [7.337, 8.078, 18.838], [8.777, 6.555, 16.991], [0.611, 7.918, 19.03], [3.814, 1.128, 16.928], [7.257, 3.721, 12.322], [0.724, 2.752, 14.861], [8.312, 1.292, 8.808], [8.711, 3.05, 14.366], [4.502, 3.478, 14.503]]}, "run_times": ["melt and quench of 2 cells with the learned potential PET-MAD, 64 runs (160 atoms): 1,994 to 6,026 s each on 4 vCPUs (AMD EPYC, Intel Xeon).", "r²SCAN relaxation, 127 runs (160 atoms): 106 to 1,113 s each on 16 vCPUs (AMD EPYC, Intel Xeon).", "HSE06 single point, 4 runs (160 atoms): 590 to 739 s each on 16 vCPUs (AMD EPYC, Intel Xeon)."]}